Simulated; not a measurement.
{"formula": "RuMo2S4", "space_group": "P-1", "property": "relaxed structure and formation energy", "method": {"name": "r²SCAN", "program": "dft", "known_error": "On compounds other than oxides and halides in our tests, it missed measured formation enthalpies by 0.06 eV per atom and volumes by 1.6% on average. Its competing phases and elements may have used any of our builds. Put on one zero, their energies agreed within 0.13 meV per atom in nine of ten, but about one magnetic run in fifty ended in another state."}, "notes": ["A learned potential took the relaxation's first steps, and DFT finished it. No distortion of lower symmetry was looked for, except any that an order of spins or orbitals brings, so the crystal may be unstable against one.", "The hull is built from a list of measured and predicted phases of these elements, in the same method. Most of those were relaxed by a learned potential and then loosely by DFT, which in a few left the potential's cell as it was.", "In our tests the cohesive energies of 22 transition metals missed by 0.4 eV per atom on average, and a compound carries its elements' errors in proportion.", "A label such as Mo1 counts that element's sites, in the structure's order.", "The formation energy is relative to hcp Ru, bcc Mo and orthorhombic S₈."], "caution": "Some of these results are doubtful; see the notes after them.", "values": {"formation_energy_eV_per_atom": -0.833, "energy_above_hull_meV_per_atom": 5, "cohesive_energy_eV_per_atom": 5.03, "band_gap_eV": 0.68, "gap_is_direct": true, "least_direct_gap_eV": 0.68, "density_g_per_cm3": 5.11, "volume_Å3_per_atom": 19.55, "magnetic_order": "none", "dimensions_of_bonding": 3, "is_polar": false, "nearest_neighbours_Å": {"Ru–S": 2.36, "Mo–S": 2.39}, "neighbours": {"Ru": "5 S at 2.36 to 2.50 Å and 4 Mo (1 at 2.63, 1 at 2.64 and 2 at 2.67 Å)", "Mo1 and Mo2": "5 S at 2.39 to 2.52 Å, 3 Mo (2 at 2.60 to 2.65 and 1 at 3.34 to 3.35 Å) and 2 Ru at 2.63 to 2.67 Å", "S1 and S4": "1 Ru at 2.37 to 2.38 Å and 3 Mo at 2.42 to 2.52 Å", "S2": "2 Ru at 2.42 and 2.50 Å and 2 Mo at 2.42 and 2.43 Å", "S3": "1 Ru at 2.36 Å and 2 Mo at 2.39 and 2.41 Å"}, "shortest_distances_of_other_pairs_Å": {"Ru–Ru": 3.37}, "lowest_mixture_of_other_formulas": [{"formula": "MoS2", "space_group": "P6_3/mmc", "share_of_atoms": 0.857, "formation_energy_eV_per_atom": -0.977, "structure_is_from": "the Materials Project"}, {"formula": "Ru", "share_of_atoms": 0.143}], "energy_above_that_mixture_meV_per_atom": 5}, "structure": {"cell": {"a": 6.477, "b": 6.471, "c": 6.571, "alpha": 94.48, "beta": 91.82, "gamma": 93.96}, "sites": [["Ru", "2i", 0.0918, 0.4474, 0.2662], ["Mo", "2i", 0.0442, 0.2298, 0.9043], ["Mo", "2i", 0.2697, 0.5887, 0.9448], ["S", "2i", 0.1222, 0.8674, 0.7773], ["S", "2i", 0.2101, 0.3819, 0.6205], ["S", "2i", 0.2814, 0.7726, 0.279], ["S", "2i", 0.3661, 0.276, 0.1142]], "relaxed_in": "r²SCAN", "before_relaxation": {"source": "a guess, made by putting other elements into another crystal's structure, and relaxing or resizing it with learned potentials", "space_group": "P-1", "cell": {"a": 6.422, "b": 6.427, "c": 6.613, "alpha": 94.72, "beta": 92.03, "gamma": 93.8}, "sites": [["Ru", "2i", 0.0987, 0.4443, 0.2768], ["Mo", "2i", 0.044, 0.2298, 0.9025], ["Mo", "2i", 0.2693, 0.5907, 0.9469], ["S", "2i", 0.1202, 0.8681, 0.7791], ["S", "2i", 0.2186, 0.3814, 0.6277], ["S", "2i", 0.2856, 0.7788, 0.2826], ["S", "2i", 0.3688, 0.2731, 0.1053]]}}, "notes_on_the_results": {"notes": ["With a gap as narrow as this crystal's, r²SCAN can put the wrong valley lowest, as it does in Ge.", "Through its 5 S, Ru shares edges with 1 Ru and 4 Mo, and corners with 4 Mo. Through its 5 S, each Mo shares edges with 2 Ru and 3 Mo, and corners with 2 Ru and 2 Mo (Mo–S–Mo 132 to 134°).", "Another structure of this formula, one built by analogy with a form of RuMo₂Te₄, in space group P1, lies 56 meV per atom above the crystal.", "The relaxed crystal is itself among the listed phases, one built by analogy with a form of RuMo₂Se₄.", "No moments survive from a start with parallel spins.", "The band gap is direct, at Γ.", "At its size, the gap in r²SCAN is typically 20 to 40% too narrow, by our tests, and can be under half the real one."]}, "run_times": {"relaxation_and_ground_state": ["The learned potential PET-MAD, first guess at the structure, which DFT may not use (14 atoms): 20 s on 4 vCPUs (AMD EPYC).", "r²SCAN single point (14 atoms, 36 k-points, spin-polarised): 22 s on 4 vCPUs (AMD EPYC).", "r²SCAN relaxation (14 atoms, 90 k-points, 7 steps): 17 s on 16 vCPUs (AMD EPYC).", "r²SCAN single point, 2 runs (14 atoms): 10 s (150 k-points) and 11 s (192 k-points) on 16 vCPUs (AMD EPYC).", "r²SCAN single point with band energies, 2 runs (14 atoms, 90 k-points): 10 s (bands at 7 k-points) and 15 s (bands at 220 k-points) on 16 vCPUs (AMD EPYC).", "Together these used 20 vCPU-minutes."]}}